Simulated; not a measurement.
{"formula": "MgHg2CdTe4", "space_group": "I-42m", "property": "point defect", "of": {"defect": "Li on Hg's site"}, "method": {"name": "HSE06 supercell at one k-point, with the atoms held where r²SCAN+rVV10 left them after a search in PBEsol, and corrected for its size", "program": "VASP 6.6.1, with our DFT code for the band gap and the permittivities, and pydefect 0.10.1 for the correction", "known_error": "Only two deep acceptors' levels were checked, which were 0.06 and 0.13 eV deeper than measured."}, "notes": ["Charges from +1 to −1 were calculated, in a supercell of 48 atoms whose images lie 12.2 Å apart. There, at one mean-value k-point, away from Γ, VASP relaxed ten defect structures with PBEsol, and then, with r²SCAN+rVV10, the best at each charge that the defect held. A relaxation stops, often at its first step in the second functional, once it is predicted to gain under 4 meV more in the first or 8 meV in the second, and that gain is counted. One that runs out of steps may have up to 50 meV left. The size correction (after Kumagai and Oba) uses a static permittivity of 13.0 to 15.5 by axis.", "This Li has no valence electron left to give once the defect's charge is −1, so at +1 the further holes are on the host's atoms. Only the nearest neighbours are listed, so longer bonds may be left out.", "The remaining notes are on the crystal's structure and ground state.", "The ground state's two gaps alone don't show whether spin–orbit coupling has inverted the bands.", "Without spin–orbit coupling, a narrow gap in r²SCAN+rVV10 of a compound of Sb, Te, Hg or Tl can be too wide as well as too narrow.", "With spin–orbit coupling a gap in r²SCAN+rVV10 is usually too narrow, unless the bands are inverted, so it needn't be nearer the real one than the gap without."], "caution": "Some of these results are doubtful; see the notes after them.", "structure": {"cell": {"a": 6.513, "c": 12.954}, "sites": [["Mg", "2a", 0, 0, 0], ["Hg", "4d", 0, 0.5, 0.25], ["Cd", "2b", 0, 0, 0.5], ["Te", "8i", 0.2475, 0.2475, 0.1231]], "relaxed_in": "r²SCAN+rVV10", "starting_structure": "a calculated one from the Alexandria database"}, "values": {"host_band_gap_eV": 1.11, "stable_charges": [1, -1], "further_charges_may_be_stable": true, "transition_levels": [{"charges": "+1/-1", "above_valence_band_eV": 0.11, "below_conduction_band_eV": 1.0}]}, "ground_state": {"method": "r²SCAN+rVV10", "program": "our DFT code", "energy_above_hull_meV_per_atom": 11, "magnetic_order": "none"}, "notes_on_the_results": {"notes": ["VASP then ran HSE06 on three of the defect's structures and on the perfect cell, with the atoms held. Those are the states that were stable in r²SCAN or might become so, and the hybrid hasn't tested any other charge. The valence-band top is the perfect cell's highest level, moved by r²SCAN's step from its k-point to the true top, and the gap of 1.1 eV is HSE06's by our DFT code. These values leave out spin–orbit coupling, which narrows the ground state's gap by 0.24 eV.", "As the Fermi level rises through the gap, the defect's charge goes from +1 to −1. (+1/−1) lies 0.11 eV above the valence-band top and 1.00 eV below the conduction-band bottom. It takes more than one electron at once, but there the charge 0 lies 0.08 eV higher by a hydrogen-like estimate, so near that a negative U isn't shown.", "Counting from the valence-band top, the study from r²SCAN+rVV10's energies, in the same gap, has (0/−1) shallow, about 0.028 eV from the valence-band top by a hydrogen-like model.", "At a charge of −1, it has 4 Te at 2.74 Å, where Hg had 4 Te at 2.83 Å. At a charge of +1, it has 4 Te at 2.62 to 2.78 Å, where Hg had 4 Te at 2.83 Å, and lies 0.6 Å off the site, and 2 Te atoms have moved 0.9 Å towards the defect's site, and two Te have formed a bond of 2.85 Å.", "In HSE06 some of the charge is in a band at a charge of 0, so that state is left out.", "A charge of 0 came out stable in r²SCAN, and here its energy is only an estimate, so the level that skips it may be false.", "The level (+1/−1) lies so near the valence-band top that the charge +1 may not be stable."]}, "run_times": {"this_property": ["Our DFT code, r²SCAN single point, 2 runs (8 atoms): 9 s (32 k-points) and 15 s (147 k-points) on 4 vCPUs (AMD EPYC).", "Our DFT code, r²SCAN single point with band energies, 3 runs (8 atoms, 75 k-points): from 11 s (bands at 3 k-points) to 27 s (bands at 61 k-points) on 4 vCPUs (AMD EPYC), summing to 50 s.", "Our DFT code, HSE06 single point (8 atoms, 75 k-points): 44 s on 16 vCPUs (AMD EPYC).", "Our DFT code, r²SCAN DFPT Γ-point phonons, permittivity and Born charges with their ground state (8 atoms, 147 k-points, further k-points of its own for the field's response): 89 s on 16 vCPUs (AMD EPYC).", "pydefect, finite-size charge corrections, 11 runs: 2 to 3 s each on 4 vCPUs, summing to 27 s.", "Its runs, timed or not, include those on the perfect crystal, and the semilocal search for the defect's structures."]}}